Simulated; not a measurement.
{"formula": "Sr2PdGe2", "space_group": "C2/m", "property": "Bader charges", "method": {"name": "r²SCAN, with Bader's analysis of the density", "program": "our DFT code", "known_error": "In our tests on over 100 crystals, our DFT code's and VASP's mean charges of an element differed by 0.01 e in the median, and by about 0.3 e at most, in perchlorates, where our DFT code's match a calculation with all the electrons."}, "notes": ["Sites are numbered by element in the order of the structure's list, and are given only where an element's atoms differ by 0.05 e or more.", "A Bader charge is not an oxidation state: in a salt it's usually smaller, and in an alloy it also counts how the atoms share the space.", "Our own script averages the atoms' charges, and gives any maximum of the density on a bond between two like atoms of a non-metal or metalloid to those atoms.", "Electrons between the atoms, as in an electride, count as an atom's unless the density has a maximum there."], "values": {"mean_charges_e": {"Sr": 1.36, "Pd": -0.92, "Ge": -0.91}, "charges_of_unlike_sites_e": {"Sr1": 1.32, "Sr2": 1.41, "Ge1": -0.61, "Ge2": -1.2}, "mean_basin_volumes_Å3": {"Sr": 20.4, "Pd": 27.4, "Ge": 30.7}}, "structure": {"cell": {"a": 11.508, "b": 4.467, "c": 11.239, "beta": 116.29}, "sites": [["Sr", "4i", 0.0992, 0, 0.3964], ["Sr", "4i", 0.2884, 0, 0.8482], ["Pd", "4i", 0.4379, 0, 0.1817], ["Ge", "4i", 0.0426, 0, 0.9188], ["Ge", "4i", 0.3944, 0, 0.3896]], "relaxed_in": "r²SCAN", "starting_structure": "a calculated one from the Alexandria database"}, "ground_state": {"method": "r²SCAN", "program": "our DFT code", "energy_above_hull_meV_per_atom": 34, "magnetic_order": "none"}, "run_times": {"this_property": ["Our DFT code, r²SCAN single point with Bader charges (10 atoms, 400 k-points): 16 s on 16 vCPUs (AMD EPYC)."]}}